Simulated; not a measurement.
{"formula": "NaV3Cl8", "space_group": "R-3m", "property": "Bader charges", "method": {"name": "r²SCAN+U+rVV10 (U = 1 eV on V), with Bader's analysis of the density", "program": "our DFT code", "known_error": "In our tests on over 100 crystals, our DFT code's and VASP's mean charges of an element differed by 0.01 e in the median, and by about 0.3 e at most, in perchlorates, where our DFT code's match a calculation with all the electrons."}, "notes": ["A Bader charge is not an oxidation state: in a salt it's usually smaller, and in an alloy it also counts how the atoms share the space.", "Our own script averages the atoms' charges, and gives any maximum of the density on a bond between two like atoms of a non-metal or metalloid to those atoms.", "Electrons between the atoms, as in an electride, count as an atom's unless the density has a maximum there.", "The remaining notes are on the crystal's structure and ground state.", "r²SCAN+U+rVV10 can choose the wrong magnetic order, or give one to a crystal that really has none."], "caution": "The crystal's structure or ground state is in some doubt; see the notes after the results.", "values": {"mean_charges_e": {"Na": 0.86, "V": 1.57, "Cl": -0.7}, "mean_basin_volumes_Å3": {"Na": 8.0, "V": 10.7, "Cl": 28.2}}, "structure": {"cell": {"a": 7.345, "c": 17.17}, "sites": [["Na", "3a", 0, 0, 0], ["V", "9e", 0.5, 0, 0], ["Cl", "6c", 0, 0, 0.2533], ["Cl", "18h", 0.1541, 0.8459, 0.5888]], "relaxed_in": "r²SCAN+U+rVV10 (U = 1 eV on V)", "starting_structure": "a calculated one from the Alexandria database"}, "ground_state": {"method": "r²SCAN+U+rVV10", "program": "our DFT code", "energy_above_hull_meV_per_atom": 17, "magnetic_order": "ferromagnetic", "kind_of_order_is_decided_in_this_method": false}, "notes_on_the_results": {"notes": ["The remaining notes are on the crystal's structure and ground state.", "The crystal's relaxation began in space group C2/m with 12 atoms in the primitive cell, and ended within 0.03 Å of the higher symmetry of space group R-3m.", "The magnetic order is undecided, since the lowest states are too close to rank with confidence.", "The ground state's Fermi level lies about 0.2 eV below a gap of about 2.3 eV, with 1 hole between them for every 12 atoms.", "The crystal comes out as a metal with its U, which suits insulators: a U favours moments, and an order of charges or orbitals that would open a gap can be missed."]}, "run_times": {"this_property": ["Our DFT code, r²SCAN+U+rVV10 single point with Bader charges (12 atoms, 384 k-points, spin-polarised): 89 s on 16 vCPUs (Intel Xeon)."]}}